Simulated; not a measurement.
{"formula": "Ba3CaTc2N6", "space_group": "P-3m1", "property": "effective masses", "method": {"name": "r²SCAN without spin–orbit coupling or phonons, as the bare bands' conductivity masses, averaged over each edge's carriers at 300 K", "program": "The DFT code and BoltzTraP2 26.3.1", "known_error": "In our tests against HSE06 with spin–orbit coupling, r²SCAN's mean masses were 8% off for the electrons of 12 semiconductors and 13% off for the holes of nine, which were mostly too light."}, "notes": ["A carrier's mass is the harmonic mean over directions.", "The distance to the next band is the least at one k-point, among the states within 0.1 eV of the edge.", "The remaining notes are on the crystal's structure and ground state.", "The gap in r²SCAN is typically 20 to 30% too narrow, by our tests."], "caution": "Some of these results are doubtful; see the notes after them.", "structure": {"cell": {"a": 6.249, "c": 7.242}, "sites": [["Ba", "1a", 0, 0, 0], ["Ba", "2d", "1/3", "2/3", 0.299], ["Ca", "1b", 0, 0, 0.5], ["Tc", "2d", "1/3", "2/3", 0.7639], ["N", "6i", 0.1733, 0.8267, 0.7147]], "relaxed_in": "r²SCAN", "starting_structure": "a calculated one from the Alexandria database"}, "values": {"electron_mass_mₑ": 1.4, "electron_masses_by_direction_mₑ": {"in the ab plane": 1.4, "along c": 1.4}, "electron_density_of_states_mass_mₑ": 2.8, "effective_density_of_conduction_states_at_300_K_per_cm3": 1.2e+20, "conduction_bottom_at": "A", "distance_to_the_next_conduction_band_eV": 0.0, "hole_mass_mₑ": 2.1, "hole_masses_by_direction_mₑ": {"in the ab plane": 1.5, "along c": 13}, "hole_density_of_states_mass_mₑ": 3.7, "effective_density_of_valence_states_at_300_K_per_cm3": 1.8e+20, "valence_top_at": "A", "distance_to_the_next_valence_band_eV": 0.63}, "ground_state": {"method": "r²SCAN", "program": "dft", "energy_above_hull_meV_per_atom": 0, "magnetic_order": "none"}, "notes_on_the_results": {"notes": ["Two bands meet at the conduction bottom, to within 5 meV.", "HSE06 puts the valence top at Γ, so the holes' masses may differ from these."]}, "run_times": {"this_property": ["r²SCAN single point with band energies, 2 runs (12 atoms, 4×4×4 k-mesh): 8 s (bands at 1 k-point) and 11 s (bands at 38 k-points) on 4 vCPUs (Intel Xeon).", "r²SCAN single point with band energies, 4 runs (12 atoms, 4×4×4 k-mesh): from 11 s (bands at 208 k-points) to 14 s (bands at 320 k-points) on 16 vCPUs (Intel Xeon), summing to 50 s.", "BoltzTraP2, band interpolation and Boltzmann transport (12 atoms, 4 bands, 431 irreducible k-points): 4 s on 4 vCPUs (AMD EPYC).", "Together these used 15 vCPU-minutes."]}}